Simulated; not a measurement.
{"material": "amorphous SiO₂/largely crystalline HfO₂ with an oxide layer of 50% Ca and 50% Mg", "family": "dipole layers between amorphous silica and largely crystalline hafnia", "design": {"dopant": "Mg", "codopant": "Ca", "share": 50}, "added_cations_1e14_per_cm2": {"Ca": 3.63, "Mg": 3.63}, "method": "Learned potentials made this structure. NEP89 quenched the two films, and PET-MAD relaxed them, and then, with every mass set to 25 u, melted the middle of the stack at 5000 K, held it at 3200 K for 4.5 ps, cooled it to 1400 K in 9 ps and then to 100 K, and relaxed it. r²SCAN at 500 eV (PAW, Γ point, dipole correction) then relaxed it for up to 12 steps, towards 0.12 eV/Å. Atoms tagged 0 stayed where the potentials put them, and those tagged 2 moved as one body. The undoped stacks' and crystalline oxides' values were calculated beforehand in the DFT code, with the same PAW files. A threshold shift is the vacuum step of a blank, which is the same stack with a layer of HfO₂, less this stack's.", "check_against_measurements": "This method missed its check: for six elements, differences between mean shifts were 0.32 V off, where 0.25 was allowed and predicting no change gives 0.44. That supports a large change's direction, and not its size. The other quantities are unchecked. No measured shift was compared for Ca.", "limits": "There is no silicon channel, gate metal or fixed charge, and the layer was put at the interface by hand. The potentials have no explicit long-range electrostatics. PET-MAD's energies favour large dipoles more than r²SCAN's do, so it probably exaggerates differences between layers. The slab's free faces can set its gap. The melt's height is fixed by an assumed volume for each oxide, which the added thickness mostly repeats.", "note": "This is one small glass. Its step scatters from glass to glass by 0.6 to 1.2 V, depending on the layer, so only the mean of many is a prediction. A state's shares are as the DFT code divides it among the atoms, and another division would give other shares.", "zero_of_the_shifts": "The blank only adds HfO₂ to HfO₂, which should shift nothing, yet its vacuum step lies 0.26 ± 0.05 V from that of the stack with no layer, for an unknown cause. So the zero of these shifts is unsure by about that much, and those from the blank were mostly more negative than the measured ones.", "threshold_shift_of_all_cells_V": {"mean": -0.598, "standard_error": 0.076, "cells": 128, "mean_from_the_stack_with_no_layer": -0.333}, "r2SCAN": {"vacuum_step_hafnia_less_silica_eV": 0.184, "slab_gap_eV": 2.958, "highest_filled_state_shares": {"O": 0.94, "Si": 0.0, "Hf": 0.03, "Mg": 0.01, "Ca": 0.02}, "lowest_empty_state_shares": {"O": 0.6, "Si": 0.39, "Hf": 0.0, "Mg": 0.01, "Ca": 0.0}, "threshold_shift_V": -0.981, "largest_force_left_eV_per_angstrom": 0.071, "dopants": {"Ca": {"effective_coordination_number": 4.98, "oxygen_bond_angstrom": 2.363, "share_of_its_oxygens_on_Si": 0.53, "share_of_its_oxygens_on_Hf": 0.71}, "Mg": {"effective_coordination_number": 4.33, "oxygen_bond_angstrom": 2.009, "share_of_its_oxygens_on_Si": 0.47, "share_of_its_oxygens_on_Hf": 0.58}}, "Si_O_Si_bridges": 40, "oxygens_on_one_Si": 15, "O_O_bonds": 0}, "structure_from_the_learned_potentials": {"cell_angstrom": [10.5, 10.5, 28.0], "elements": "O Si O O Si O O O Si O O O Si Si O O Si O O Si Si Si O O O O O O O Si Si O O Si O Si Si O Si O O O O O O O Si O O Si O Si O Si O Si O O O Si O O O Si O O Si Si O O O O O O Hf O O Hf O Hf O Hf O O Hf O O O O O O Hf O O Hf Hf O O Hf O Hf O O O O O O Hf Hf Hf O Hf O Hf Hf O Hf O O O O Hf O O O Hf Hf O O Hf O O O Hf O O Hf O O O Hf O O O Mg O O O Mg Mg Ca Mg O O O Ca O Ca Ca O", "tags": "1110100111100111100000000110110111001101000010001111101001101001000010112221222212112121221121211111221121111122211211221122122112221211122212211111111111111111", "positions_angstrom": [[9.385, 8.391, 14.027], [0.136, 8.187, 15.006], [6.061, 6.268, 8.902], [5.727, 4.44, 7.163], [5.931, 6.882, 14.273], [9.86, 3.636, 5.763], [4.069, 10.345, 7.502], [5.748, 9.537, 12.187], [0.455, 1.713, 11.74], [6.891, 3.894, 9.536], [5.324, 8.428, 14.549], [3.89, 1.062, 5.16], [5.192, 7.603, 5.948], [5.553, 2.192, 10.935], [0.75, 5.083, 9.877], [3.264, 5.694, 8.894], [1.685, 6.136, 9.112], [2.062, 2.992, 5.512], [9.553, 6.292, 5.921], [6.739, 4.906, 8.321], [4.602, 10.347, 5.957], [10.162, 10.208, 6.389], [0.714, 2.523, 7.7], [4.682, 3.587, 5.075], [3.867, 2.398, 7.418], [6.707, 0.246, 14.331], [4.726, 10.181, 16.85], [0.279, 1.008, 5.592], [8.896, 2.296, 9.001], [8.262, 8.426, 9.097], [3.622, 2.554, 5.798], [1.814, 7.528, 9.94], [4.479, 1.211, 11.693], [5.438, 9.904, 13.683], [6.201, 0.14, 6.124], [4.479, 6.776, 8.791], [2.992, 7.898, 11.044], [0.392, 1.225, 10.165], [4.22, 1.172, 8.444], [3.04, 0.982, 9.569], [7.399, 4.626, 5.187], [4.439, 8.884, 5.25], [8.222, 4.952, 7.634], [5.248, 6.187, 5.153], [5.476, 1.66, 9.347], [1.017, 6.368, 7.629], [5.783, 4.693, 5.571], [9.318, 7.638, 8.257], [9.034, 4.087, 11.002], [0.092, 4.609, 11.31], [5.271, 3.569, 11.693], [3.095, 0.546, 11.145], [2.92, 9.478, 11.243], [8.778, 4.847, 6.088], [3.927, 10.418, 14.123], [7.301, 9.563, 6.627], [8.658, 9.953, 5.848], [0.122, 5.661, 12.477], [3.108, 7.019, 12.315], [10.303, 7.266, 7.013], [7.233, 2.001, 11.17], [10.142, 0.188, 7.943], [4.367, 7.405, 7.318], [8.107, 3.049, 10.198], [7.586, 9.566, 8.23], [0.325, 8.695, 6.359], [10.347, 1.604, 8.711], [0.586, 2.57, 6.084], [0.872, 3.269, 11.707], [6.732, 8.081, 6.225], [7.876, 8.084, 10.52], [4.443, 7.735, 10.106], [8.818, 9.403, 20.91], [5.319, 6.68, 21.109], [1.82, 8.155, 22.495], [7.429, 8.554, 17.696], [3.561, 1.759, 22.919], [0.066, 0.318, 21.389], [5.312, 4.151, 20.913], [0.066, 5.567, 21.396], [7.02, 5.458, 19.303], [5.321, 8.154, 22.5], [3.555, 4.961, 19.203], [1.718, 5.176, 17.183], [7.067, 0.316, 21.396], [6.911, 3.004, 14.184], [7.065, 1.756, 22.924], [7.3, 3.192, 18.07], [0.069, 9.45, 22.862], [1.817, 6.68, 21.107], [2.121, 7.545, 18.085], [8.79, 4.278, 18.736], [1.816, 1.431, 21.103], [1.492, 8.95, 14.61], [8.813, 2.903, 22.5], [1.704, 9.262, 18.849], [3.568, 10.226, 19.3], [8.811, 5.835, 17.446], [5.016, 3.722, 13.739], [4.844, 2.244, 18.086], [1.813, 2.902, 22.496], [7.072, 9.45, 22.872], [4.935, 5.623, 14.274], [4.44, 2.307, 15.366], [3.568, 7.01, 22.919], [5.107, 7.598, 18.242], [2.142, 2.183, 18.234], [5.457, 3.964, 18.754], [0.419, 1.344, 17.22], [3.243, 9.007, 15.55], [0.065, 1.756, 22.92], [3.567, 5.567, 21.394], [8.818, 6.681, 21.108], [3.503, 1.406, 16.898], [1.703, 4.054, 18.757], [8.816, 1.433, 21.107], [0.288, 6.706, 17.478], [3.336, 7.136, 15.73], [3.571, 9.453, 22.871], [0.07, 7.008, 22.923], [2.068, 10.192, 17.068], [8.891, 9.639, 18.607], [5.324, 9.401, 20.914], [5.317, 1.429, 21.11], [5.347, 5.18, 17.199], [8.82, 8.154, 22.497], [7.066, 5.566, 21.397], [0.126, 5.361, 19.289], [0.172, 0.262, 19.129], [3.566, 0.317, 21.393], [7.056, 4.199, 22.874], [1.823, 9.402, 20.91], [1.633, 1.744, 15.693], [5.313, 2.904, 22.499], [7.081, 0.026, 19.289], [10.258, 3.075, 18.032], [5.385, 9.499, 18.673], [8.807, 4.153, 20.916], [7.071, 7.006, 22.925], [1.813, 4.151, 20.913], [6.789, 6.596, 17.507], [0.059, 4.198, 22.87], [3.562, 4.202, 22.871], [3.067, 3.647, 13.593], [7.83, 1.598, 13.152], [6.77, 6.832, 12.904], [10.112, 8.543, 16.538], [10.313, 8.19, 18.965], [2.708, 1.796, 14.031], [3.57, 6.287, 17.49], [2.287, 5.77, 13.991], [6.167, 7.89, 11.417], [7.053, 6.809, 15.481], [9.045, 0.473, 17.008], [1.934, 1.087, 12.197], [8.873, 6.237, 13.676], [9.684, 1.385, 12.604], [7.954, 9.196, 15.501], [6.612, 1.956, 16.164], [0.36, 6.572, 15.292]]}, "structure_after_r2SCAN": {"cell_angstrom": [10.5, 10.5, 28.0], "elements": "O Si O O Si O O O Si O O O Si Si O O Si O O Si Si Si O O O O O O O Si Si O O Si O Si Si O Si O O O O O O O Si O O Si O Si O Si O Si O O O Si O O O Si O O Si Si O O O O O O Hf O O Hf O Hf O Hf O O Hf O O O O O O Hf O O Hf Hf O O Hf O Hf O O O O O O Hf Hf Hf O Hf O Hf Hf O Hf O O O O Hf O O O Hf Hf O O Hf O O O Hf O O Hf O O O Hf O O O Mg O O O Mg Mg Ca Mg O O O Ca O Ca Ca O", "tags": "1110100111100111100000000110110111001101000010001111101001101001000010112221222212112121221121211111221121111122211211221122122112221211122212211111111111111111", "positions_angstrom": [[9.531, 8.293, 13.944], [0.298, 8.084, 14.903], [6.06, 6.263, 8.906], [5.727, 4.44, 7.163], [6.065, 6.792, 14.176], [9.86, 3.636, 5.763], [4.069, 10.345, 7.502], [5.819, 9.478, 12.066], [0.524, 1.698, 11.732], [6.913, 3.891, 9.529], [5.464, 8.337, 14.426], [3.89, 1.062, 5.16], [5.192, 7.603, 5.948], [5.611, 2.133, 10.908], [0.779, 5.013, 9.806], [3.281, 5.677, 8.874], [1.702, 6.11, 9.101], [2.062, 2.992, 5.512], [9.553, 6.292, 5.921], [6.739, 4.906, 8.321], [4.602, 10.347, 5.957], [10.162, 10.208, 6.389], [0.714, 2.523, 7.7], [4.682, 3.587, 5.075], [3.867, 2.398, 7.418], [6.853, 0.144, 14.208], [4.952, 10.049, 16.727], [0.279, 1.008, 5.592], [8.891, 2.29, 8.95], [8.299, 8.459, 9.109], [3.622, 2.554, 5.798], [1.826, 7.474, 9.967], [4.54, 1.147, 11.654], [5.569, 9.821, 13.579], [6.201, 0.14, 6.124], [4.479, 6.776, 8.791], [3.024, 7.869, 11.044], [0.402, 1.228, 10.156], [4.22, 1.172, 8.444], [3.051, 0.975, 9.567], [7.399, 4.626, 5.187], [4.439, 8.884, 5.25], [8.222, 4.952, 7.634], [5.248, 6.187, 5.153], [5.502, 1.643, 9.311], [1.017, 6.368, 7.629], [5.783, 4.693, 5.571], [9.318, 7.638, 8.257], [9.086, 4.035, 10.974], [0.146, 4.573, 11.257], [5.364, 3.502, 11.678], [3.139, 0.505, 11.132], [2.916, 9.448, 11.223], [8.778, 4.847, 6.088], [4.072, 10.352, 14.028], [7.301, 9.563, 6.627], [8.658, 9.953, 5.848], [0.198, 5.66, 12.381], [3.23, 6.985, 12.298], [10.303, 7.266, 7.013], [7.292, 1.931, 11.108], [10.142, 0.188, 7.943], [4.367, 7.405, 7.318], [8.128, 3.032, 10.171], [7.586, 9.566, 8.23], [0.325, 8.695, 6.359], [10.347, 1.604, 8.711], [0.586, 2.57, 6.084], [0.94, 3.25, 11.682], [6.732, 8.081, 6.225], [7.952, 8.105, 10.535], [4.45, 7.749, 10.078], [9.042, 9.22, 20.78], [5.542, 6.498, 20.979], [2.043, 7.972, 22.365], [7.641, 8.4, 17.564], [3.784, 1.576, 22.788], [0.289, 0.135, 21.258], [5.536, 3.968, 20.782], [0.289, 5.384, 21.265], [7.236, 5.312, 19.169], [5.544, 7.971, 22.369], [3.772, 4.804, 19.066], [1.929, 5.025, 17.034], [7.29, 0.134, 21.266], [7.051, 2.938, 14.123], [7.288, 1.573, 22.794], [7.511, 3.054, 17.956], [0.292, 9.267, 22.732], [2.04, 6.497, 20.977], [2.326, 7.368, 18.027], [9.008, 4.131, 18.609], [2.039, 1.248, 20.973], [1.657, 8.819, 14.471], [9.036, 2.72, 22.37], [1.916, 9.1, 18.734], [3.785, 10.075, 19.158], [9.021, 5.684, 17.304], [5.14, 3.638, 13.742], [5.062, 2.111, 17.966], [2.037, 2.72, 22.366], [7.296, 9.267, 22.742], [5.061, 5.545, 14.227], [4.605, 2.217, 15.286], [3.792, 6.828, 22.788], [5.331, 7.444, 18.13], [2.335, 2.024, 18.133], [5.666, 3.831, 18.641], [0.598, 1.196, 17.114], [3.399, 8.906, 15.436], [0.289, 1.573, 22.79], [3.79, 5.384, 21.264], [9.041, 6.498, 20.978], [3.699, 1.254, 16.819], [1.916, 3.911, 18.617], [9.039, 1.251, 20.976], [0.491, 6.563, 17.365], [3.486, 7.046, 15.654], [3.794, 9.27, 22.74], [0.294, 6.825, 22.793], [2.289, 10.024, 16.944], [9.102, 9.481, 18.48], [5.548, 9.218, 20.784], [5.54, 1.247, 20.98], [5.57, 5.034, 17.064], [9.043, 7.971, 22.366], [7.289, 5.383, 21.267], [0.341, 5.205, 19.15], [0.38, 0.095, 18.984], [3.789, 0.134, 21.263], [7.28, 4.016, 22.743], [2.046, 9.219, 20.779], [1.82, 1.586, 15.604], [5.536, 2.722, 22.368], [7.304, -0.135, 19.157], [10.464, 2.936, 17.888], [5.607, 9.343, 18.548], [9.031, 3.97, 20.785], [7.294, 6.824, 22.794], [2.037, 3.969, 20.783], [7.004, 6.448, 17.384], [0.282, 4.016, 22.739], [3.785, 4.019, 22.74], [3.197, 3.567, 13.541], [7.918, 1.523, 13.094], [6.873, 6.722, 12.791], [10.32, 8.448, 16.444], [10.515, 8.024, 18.846], [2.866, 1.716, 13.975], [3.785, 6.154, 17.384], [2.447, 5.685, 13.978], [6.217, 7.804, 11.353], [7.216, 6.716, 15.349], [9.216, 0.347, 16.874], [1.996, 1.066, 12.173], [8.977, 6.149, 13.631], [9.774, 1.353, 12.613], [8.12, 9.125, 15.406], [6.793, 1.838, 16.119], [0.507, 6.465, 15.185]]}, "run_times": ["melt and quench of 2 cells with the learned potential PET-MAD, 64 runs (160 atoms): 2,110 to 10,808 s each on 4 vCPUs (AMD EPYC, Intel Xeon).", "r²SCAN relaxation, 128 runs (160 atoms): 82 to 822 s each on 16 vCPUs (AMD EPYC, Intel Xeon).", "HSE06 single point, 4 runs (160 atoms): 378 to 899 s each on 16 vCPUs (AMD EPYC, Intel Xeon)."]}